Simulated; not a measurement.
{"formula": "KNiRhF6", "space_group": "Imma", "property": "magnetic ground state among collinear orders", "method": {"name": "r²SCAN+U (U = 2.4 eV on Ni)", "program": "dft", "known_error": "On oxides and halides with a U in our tests, it told rightly whether a magnet has a net moment or is an antiferromagnet in 158 of 184, missed measured ordered moments by 0.3 μB on average, and gave an order to 10 of 11 that really have none. Its competing phases and elements may have used any of our builds. Put on one zero, their energies agreed within 0.13 meV per atom in nine of ten, but about one magnetic run in fifty ended in another state."}, "notes": ["The moments are spins alone, and a site's is that within a sphere whose radius is about 0.4 of its atom's shortest bond.", "In our tests on five chlorides and bromides, the gap in r²SCAN with a U was up to 1.5 eV too narrow. We have tested no fluoride, whose gap may be several eV too narrow."], "caution": "Some of these results are doubtful; see the notes after them.", "values": {"magnetic_order": "antiferromagnetic", "kind_of_order_is_decided_in_this_method": true, "net_moment_μB_per_formula_unit": 0.0, "site_moments_μB": {"Ni": [1.73, -1.73]}, "list_of_orders": [{"order": "the ground state's order (spins opposed in all of the Ni–Ni pairs at 3.60 Å, all at 6.31 Å and none at 7.20 Å)", "energy_meV_per_magnetic_atom": -5.5}, {"order": "spins opposed in all of the Ni–Ni pairs at 3.60 Å, half at 6.31 Å and half at 7.20 Å", "energy_meV_per_magnetic_atom": -4.6}, {"order": "spins opposed in all of the Ni–Ni pairs at 3.60 Å, none at 6.31 Å and none at 7.20 Å", "energy_meV_per_magnetic_atom": -3.9}, {"order": "spins opposed in half of the Ni–Ni pairs at 3.60 Å, half at 6.31 Å and half at 7.20 Å", "energy_meV_per_magnetic_atom": -2.7}, {"order": "parallel spins", "energy_meV_per_magnetic_atom": 0}]}, "structure": {"cell": {"a": 7.209, "b": 7.201, "c": 10.357}, "sites": [["K", "4e", 0, 0.25, 0.5845], ["Ni", "4c", 0.25, 0.25, 0.25], ["Rh", "4a", 0, 0, 0], ["F", "4e", 0, 0.25, 0.3214], ["F", "4e", 0, 0.25, 0.9197], ["F", "16j", 0.2064, 0.0469, 0.1209]], "relaxed_in": "r²SCAN+U (U = 2.4 eV on Ni)", "starting_structure": "a calculated one from the Alexandria database"}, "ground_state": {"method": "r²SCAN+U", "program": "dft", "energy_above_hull_meV_per_atom": 16}, "notes_on_the_results": {"notes": ["By their coarse meshes of k-points, the list's energies can be several meV off.", "Spins are opposed in all of the Ni–Ni pairs at 3.60 Å. The spins form alternating (101) layers, 3.0 Å apart.", "This is the lowest state found from ten collinear starts. The list's distances and energies, per Ni, are from rougher runs with fewer k-points, on the structure relaxed from parallel spins. With the full k-points, and relaxed only where that promised a gain, this state lies 5.5 meV per Ni below parallel spins. Relaxing this order promised next to no gain, so its structure is the one to which the parallel start relaxed. The list leaves out further states, from −2.0 up."]}}